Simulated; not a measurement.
{"formula": "Ce3Au2Sb3", "space_group": "P6_3/mmc", "property": "relaxed structure and formation energy", "method": {"name": "r²SCAN+rVV10", "program": "dft"}, "notes": ["A learned potential took the relaxation's first steps, and DFT finished it. No distortion of lower symmetry was looked for, except any that an order of spins or orbitals brings, so the crystal may be unstable against one.", "The hull is built from a list of measured and predicted phases of these elements, in the same method. Most of those were relaxed by a learned potential and then loosely by DFT, which in a few left the potential's cell as it was.", "In our tests the cohesive energies of 22 transition metals missed by 0.4 eV per atom on average, and a compound carries its elements' errors in proportion.", "A label such as Ce1 counts that element's sites, in the structure's order.", "The formation energy is relative to fcc Ce, fcc Au and rhombohedral Sb.", "Our list of phases has no other structure of this formula, so none was compared.", "r²SCAN leaves the 4f electron of trivalent Ce at the Fermi level, which can make an insulator a metal. A partly filled 4f shell has several states in r²SCAN, and a calculation can end in one that is up to 0.1 eV per atom above the lowest.", "r²SCAN+rVV10 can give a metal moments that are too large, or that the real one lacks, and can choose the wrong order.", "The moment on Ce is the spin alone, without the orbital moment, which opposes the spin and is usually larger."], "caution": "Some of these results are doubtful; see the notes after them.", "values": {"formation_energy_eV_per_atom": -1.091, "energy_above_hull_meV_per_atom": 6, "cohesive_energy_eV_per_atom": 4.72, "band_gap_eV": 0.0, "states_at_fermi_level_per_eV_per_atom": 0.29, "unenhanced_sommerfeld_coefficient_mJ_per_K2_per_mol_of_atoms": 0.68, "density_g_per_cm3": 8.78, "volume_Å3_per_atom": 27.89, "magnetic_order": "antiferromagnetic", "kind_of_order_is_decided_in_this_method": false, "net_moment_μB_per_formula_unit": 0.0, "dimensions_of_bonding": 3, "is_polar": false, "nearest_neighbours_Å": {"Au–Sb": 2.8, "Ce–Au": 3.05, "Ce–Sb": 3.24}, "neighbours": {"Ce1": "6 Au at 3.05 Å and 6 Sb at 3.54 Å", "Ce2": "6 Sb (3 at 3.24 and 3 at 3.26 Å) [octahedron]", "Au": "3 Sb at 2.80 Å, 1 Au at 2.98 Å and 3 Ce at 3.05 Å", "Sb1": "6 Ce at 3.24 Å [octahedron]", "Sb2": "3 Au at 2.80 Å and 6 Ce (3 at 3.26 and 3 at 3.54 Å)"}, "lowest_mixture_of_other_formulas": [{"formula": "CeAuSb", "space_group": "P6_3/mmc", "share_of_atoms": 0.75, "formation_energy_eV_per_atom": -1.008, "structure_is_from": "the Materials Project"}, {"formula": "CeSb", "space_group": "Fm-3m", "share_of_atoms": 0.25, "formation_energy_eV_per_atom": -1.364, "structure_is_from": "the Materials Project"}], "energy_above_that_mixture_meV_per_atom": 6}, "structure": {"cell": {"a": 4.618, "c": 24.166}, "sites": [["Ce", "2c", "1/3", "2/3", 0.25], ["Ce", "4f", "1/3", "2/3", 0.0759], ["Au", "4e", 0, 0, 0.1884], ["Sb", "2a", 0, 0, 0], ["Sb", "4f", "1/3", "2/3", 0.6535]], "relaxed_in": "r²SCAN+rVV10", "before_relaxation": {"source": "a calculated one from the Materials Project", "space_group": "P6_3/mmc", "cell": {"a": 4.656, "c": 23.783}, "sites": [["Ce", "2c", "1/3", "2/3", 0.25], ["Ce", "4f", "1/3", "2/3", 0.0748], ["Au", "4e", 0, 0, 0.1871], ["Sb", "2a", 0, 0, 0], ["Sb", "4f", "1/3", "2/3", 0.6531]]}}, "notes_on_the_results": {"notes": ["The states at the Fermi level are averaged over about 0.1 eV. Its bands overlap so little that this average may be what gives it most of them, so they and the Sommerfeld coefficient are only rough.", "The relaxed crystal is itself among the listed phases, one from the Materials Project, and the Materials Project or the COD lists a sample in its space group.", "The magnetic order is undecided, since the lowest states are too close to rank with confidence.", "An earlier run with moments ended about 43 meV per atom below the ground state that is given, in a state of the electrons that the final runs didn't find again. So the crystal's energy is probably too high by about that, and the differences between its magnetic orders are in doubt.", "Any gap is under 0.05 eV, as the valence and conduction bands touch or nearly do.", "Its bands and formation energy have no values with spin–orbit coupling, since the run with it ended with other moments than the run without, which may or may not be the coupling's doing. Those runs have no gap, with the coupling or without it.", "The calculation leaves out spin–orbit coupling, which would change its few states at the Fermi level."], "on_the_method": {"known_error": "On compounds with a large volume per atom in our tests, it missed measured formation enthalpies by 0.06 eV per atom and volumes by 1.7% on average. Its competing phases and elements may have used any of our builds. Put on one zero, their energies agreed within 0.13 meV per atom in nine of ten, but about one magnetic run in fifty ended in another state."}}, "run_times": {"relaxation_and_ground_state": ["r²SCAN+rVV10 single point (16 atoms, 25 k-points, spin-polarised): 2.2 min on 4 vCPUs (AMD EPYC).", "r²SCAN+rVV10 single point, 14 runs (spin-polarised): from 89 s to 13 min (both of those: 16 atoms, 162 k-points, light settings) on 16 vCPUs (AMD EPYC), summing to 81 min.", "r²SCAN+rVV10 single point (32 atoms, 120 k-points, spin-polarised): 26 min on 32 vCPUs (AMD EPYC).", "r²SCAN+rVV10 relaxation (16 atoms, 128 k-points, spin-polarised, 6 steps): 5.0 min on 16 vCPUs (AMD EPYC).", "r²SCAN+rVV10 single point (16 atoms, 162 k-points, light settings): 23 s on 4 vCPUs (AMD EPYC).", "r²SCAN+rVV10 single point with band energies, 3 runs (32 atoms, 120 k-points, spin-polarised): from 9.9 min (bands at 26 k-points) to 14 min (bands at 63 k-points) on 16 vCPUs (AMD EPYC), summing to 34 min.", "r²SCAN+rVV10 single point with density of states (32 atoms, 24 k-points, 192-point k-mesh for the density of states, spin-polarised): 5.9 min on 16 vCPUs (AMD EPYC).", "r²SCAN+rVV10+SOC single point with density of states, with its SCF unconverged (32 atoms, 24 k-points, 192-point k-mesh for the density of states): 2.5 h on 16 vCPUs (AMD EPYC).", "r²SCAN+rVV10+SOC single point with density of states (32 atoms, 24 k-points, 192-point k-mesh for the density of states): 1.8 h on 32 vCPUs (Intel Xeon).", "r²SCAN+rVV10+SOC single point with band energies, with its SCF unconverged (32 atoms, 24 k-points, bands at 13 k-points): 2.3 h on 16 vCPUs (AMD EPYC).", "r²SCAN+rVV10+SOC single point with band energies (32 atoms, 24 k-points, bands at 13 k-points): 3.6 h on 16 vCPUs (AMD EPYC).", "Together these used 241 vCPU-hours."]}}